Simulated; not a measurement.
{"formula": "La3Ga2Si", "space_group": "Pnma", "property": "magnetic ground state among collinear orders", "method": {"name": "r²SCAN", "program": "dft", "known_error": "On metals with no moment on V to Ni or in an f shell in our tests, it told rightly whether a magnet has a net moment or is an antiferromagnet in 4 of 7, gave moments to 7 of 18 that have no magnetic order, and made weak magnets' moments several times too large. Its competing phases and elements may have used any of our builds. Put on one zero, their energies agreed within 0.13 meV per atom in nine of ten, but about one magnetic run in fifty ended in another state."}, "notes": ["The moments are spins alone, and a site's is that within a sphere whose radius is about 0.4 of its atom's shortest bond.", "A label such as La1 counts that element's sites, in the structure's order.", "The polarisation is averaged over about 0.1 eV."], "caution": "Some of these results are doubtful; see the notes after them.", "values": {"magnetic_order": "ferromagnetic", "kind_of_order_is_decided_in_this_method": false, "net_moment_μB_per_formula_unit": 1.1, "magnetisation_T": 0.076, "site_moments_μB": {"La1": 0.09, "La2": 0.15, "La3": 0.12}, "spin_polarisation_at_fermi_level_percent": 18, "list_of_orders": [{"order": "parallel spins", "energy_meV_per_magnetic_atom": 0}, {"order": "no moments", "energy_meV_per_magnetic_atom": 23}]}, "structure": {"cell": {"a": 12.419, "b": 4.234, "c": 12.763}, "sites": [["La", "4c", 0.0717, 0.25, 0.1268], ["La", "4c", 0.1993, 0.25, 0.7939], ["La", "4c", 0.3866, 0.25, 0.0558], ["Ga", "4c", 0.3051, 0.25, 0.4861], ["Ga", "4c", 0.4642, 0.25, 0.8126], ["Si", "4c", 0.1367, 0.25, 0.3712]], "relaxed_in": "r²SCAN", "starting_structure": "a calculated one from the Alexandria database"}, "ground_state": {"method": "r²SCAN", "program": "dft", "energy_above_hull_meV_per_atom": 80}, "notes_on_the_results": {"notes": ["By their coarse meshes of k-points, the list's energies can be several meV off.", "The magnetic order is undecided, since a rougher run with opposed spins, which are slight within the atomic spheres, ended near or below parallel spins and wasn't followed up. The values are for the lowest of the other states. DFT often gives a metal weak moments that the real one lacks, so this one's may not be real.", "No state is clearly lower than this one, of those found from seven collinear starts. The list's distances and energies, per La, are from rougher runs with fewer k-points, on the structure relaxed from parallel spins. With the two compared states relaxed and with the full k-points, the best other state lies 19.0 meV per La higher. One rougher run, whose opposed spins are slight within the atomic spheres, ended 0.8 meV per La above parallel spins, and isn't counted among the other states. So parallel spins may lead by less or not at all."]}}